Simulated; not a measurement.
{"formula": "MoRh5", "space_group": "Cmmm", "property": "plasma frequency and Fermi velocity", "method": {"name": "r²SCAN", "program": "The DFT code and BoltzTraP2 26.3.1", "known_error": "In our tests on 28 metals, its plasma frequencies missed the measured ones by 13% in the median and were mostly too high, most of all in the magnets Fe and FeSn, at 1.7 and 2.6 times the measured."}, "notes": ["BoltzTraP2 interpolated the bands from 2621 irreducible k-points. The sums over the Fermi surface are at 300 K, without spin–orbit coupling. The plasma frequency is Drude's, unscreened. All electrons are taken to have one mean free path λ, which isn't calculated. Correlations that make electrons heavier are left out."], "values": {"plasma_frequency_eV": 5.55, "rms_fermi_velocity_1e5_m_per_s": 4.66, "resistivity_times_mean_free_path_1e-16_ohm_m2": 8.08, "lowest_plasma_frequency_eV": 4.78, "highest_plasma_frequency_eV": 6.19, "resistivity_times_mean_free_path_along_best_axis_1e-16_ohm_m2": 6.56, "resistivity_times_mean_free_path_along_worst_axis_1e-16_ohm_m2": 11.1}, "structure": {"cell": {"a": 3.824, "b": 11.385, "c": 3.848}, "sites": [["Mo", "2a", 0, 0, 0], ["Rh", "2c", 0.5, 0, 0.5], ["Rh", "4i", 0, 0.3397, 0], ["Rh", "4j", 0, 0.1654, 0.5]], "relaxed_in": "r²SCAN", "starting_structure": "a calculated one from the Alexandria database"}, "ground_state": {"method": "r²SCAN", "program": "dft", "energy_above_hull_meV_per_atom": 8, "magnetic_order": "none"}, "notes_on_the_results": {"notes": ["The plasma frequency is 6.19 eV along c, 5.60 along a and 4.78 along b, with a root mean square of 5.55. On their own k-mesh, these sums have 0.76 states per eV and atom at the Fermi level.", "The resistivity times λ is 6.56 × 10⁻¹⁶ Ω m² along c, 7.76 along a and 11.1 along b, with a harmonic mean of 8.08."]}, "run_times": {"this_property": ["r²SCAN single point with band energies, 5 runs (6 atoms, 540 k-points): from 14 s to 29 s (both of those: bands at 320 k-points) on 4 vCPUs, summing to 1.7 min.", "r²SCAN single point with band energies, 3 runs (6 atoms, 540 k-points): from 11 s (bands at 1,017 k-points) to 12 s (bands at 1,310 k-points) on 16 vCPUs (AMD EPYC), summing to 34 s.", "BoltzTraP2, band interpolation and Boltzmann transport, 4 runs (6 atoms): from 6 s (9 bands, 156 irreducible k-points) to 44 s (9 bands, 2,621 irreducible k-points) on 4 vCPUs (Intel Xeon), summing to 69 s.", "Together these used 21 vCPU-minutes."]}}